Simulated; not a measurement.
{"formula": "SrMg9In3", "space_group": "C2/m", "property": "orbital make-up of the electronic states", "method": {"name": "r²SCAN, with Löwdin's projections of the states", "program": "our DFT code", "known_error": "In our tests on 61 crystals, our DFT code and VASP agreed within 0.05 eV on a centre and 1 point on a share nine times in ten, but another choice of orbitals often changes a share by 10 to 60% of itself, and typically moves a centre by 0.1 eV, or by 0.3 for an early metal's d and 0.7 for a metal's p."}, "notes": ["Our DFT code projects the states on free atoms' orbitals, made orthogonal by Löwdin's method, and our own script averages over energy, so counts and shares are approximate.", "A shell's centre is the mean energy of the middle 80% of its filled states, over all its element's atoms, and its marks are the means around their 10% and 90% points. Its count includes its share of the bonds, so a formally empty shell has one too.", "Energies are from the Fermi level, and states are counted down to −17 eV. A shell may have gaps between its marks, so its centre is a mean and needn't be a level. Weight in a distant band can pull a mark far out, and the centre too.", "Densities of states are of both spins, and are converged to about 5%, except beside narrow peaks and in dips. Those at the Fermi level are averaged over about 0.1 eV, so beside a steep edge they take in its tail.", "The empty d shell of Sr is projected on for the shares, and not for the counts.", "The d shell of Sr is wide enough to take in part of the neighbours' states, so its weight at the Fermi level can be too high.", "These states are calculated without spin–orbit coupling, which would split In 5p."], "caution": "Some of these results are doubtful; see the notes after them.", "values": {"filled_shells": {"In 5s": {"electrons_per_atom": 1.6, "centre_eV": -5.75, "lower_mark_eV": -8.1, "upper_mark_eV": -1.7}, "In 5p": {"electrons_per_atom": 3.5, "centre_eV": -2.69, "lower_mark_eV": -5.5, "upper_mark_eV": -0.7}}, "states_at_the_fermi_level_per_eV_per_atom": 0.36, "mean_states_per_eV_per_atom_in_ranges_from_the_fermi_level": {"−1.5 to 0 eV": 0.4, "−0.3 to 0 eV": 0.37, "0 to 0.3 eV": 0.35, "0 to 1.5 eV": 0.4}, "shares_at_the_fermi_level_percent": {"In 5p": 24, "Sr 4d": 14, "In 5s": 5, "the rest": 57}, "states_at_the_fermi_level_per_eV_per_atom_of_its_element": {"Sr 4d": 0.66, "In 5s": 0.077, "In 5p": 0.36}}, "structure": {"cell": {"a": 6.024, "b": 14.504, "c": 7.87, "beta": 112.37}, "sites": [["Sr", "2a", 0, 0, 0], ["Mg", "2c", 0, 0, 0.5], ["Mg", "8j", 0.1088, 0.391, 0.2166], ["Mg", "8j", 0.1721, 0.178, 0.3554], ["In", "2d", 0, 0.5, 0.5], ["In", "4e", 0.25, 0.25, 0]], "relaxed_in": "r²SCAN", "starting_structure": "a calculated one from the Alexandria database"}, "ground_state": {"method": "r²SCAN", "program": "our DFT code", "energy_above_hull_meV_per_atom": 32, "magnetic_order": "none"}, "notes_on_the_results": {"notes": ["Within 1.5 eV of the Fermi level the density of states, per eV and atom and averaged over about 0.1 eV, is highest (0.51) at +1.15 eV. Within 1.5 eV of the Fermi level it is lowest (0.30) at +0.50 eV.", "The rest of the states lies in shells that aren't named, such as most elements' outer s, or in no orbital, as between the atoms. At the Fermi level it is so large that the named shells are a poor description. Most metals' empty p shells aren't projected on, so their neighbours' counts and shares take in part of that weight."]}, "run_times": {"this_property": ["Our DFT code, r²SCAN single point with density of states, 2 runs (13 atoms, 245 k-points, 1,521-point k-mesh for the density of states): 55 to 67 s each on 16 vCPUs (AMD EPYC).", "Of these, the runs added for the analysis of the shells (methods run: r²SCAN) used 18 vCPU-minutes.", "Of these, the runs added for the analysis of the Fermi level (methods run: r²SCAN) used 15 vCPU-minutes.", "A calculation may also rest on runs that weren't added for it."]}}